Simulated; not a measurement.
{"formula": "MnTa2S6", "space_group": "C2/m", "property": "magnetic ordering temperature, exchange couplings and magnons", "method": {"name": "r²SCAN linear response, with a classical Monte Carlo", "program": "The DFT code and UppASD 6.0.2", "known_error": "On insulators it came within a fifth of the measured ordering temperature for 10 of 16 in our first test, but within a quarter for only 3 of 11 in a second, where it gave 0.5 to 5 times the measured one."}, "notes": ["These values belong to the calculated collinear order, which may well not be the real one, and another order would have others.", "The spins are turned slightly, with all the electrons free to relax, and the energy is mapped on E = −Σ J e·e over pairs of unit vectors, so a positive J favours parallel spins.", "The response is on a k-mesh of 48 points, with 372 empty bands and a smearing of 0.05 eV.", "The model leaves out anisotropy, which can hold a collinear order against a small gain.", "The Curie–Weiss temperature is much rougher than an ordering temperature, and can have the wrong sign where couplings compete.", "A coupling's neighbours are the number of such pairs that an atom of its first site has, on average.", "With the same couplings, quantum spins S would have mean-field and Curie–Weiss temperatures (S + 1)/S times as large as these classical ones.", "For Cr, Mn, Fe and Ni, r²SCAN's couplings are about 1.1 to 1.7 times too strong (judging by Alaei et al., arXiv:2504.15764). Classical spins order too low, which partly hides that in the temperature.", "The values leave out spin–orbit coupling.", "The remaining notes are on the crystal's structure and ground state.", "r²SCAN+rVV10 can choose the wrong magnetic order, or give one to a crystal that really has none."], "caution": "Some of these results are doubtful; see the notes after them.", "values": {"neel_temperature_K": null, "mean_field_temperature_K": null, "curie_weiss_temperature_K": -422, "model_keeps_the_order": false, "magnon_bandwidth_meV": null, "mean_spins_with_what_they_induce_μB": {"Mn": 3.23}, "chief_couplings": [{"pair": "Mn–Mn", "distance_Å": 3.29, "neighbours": 2, "spins": "half opposed", "J_meV": -42.2}, {"pair": "Mn–Mn", "distance_Å": 6.58, "neighbours": 2, "spins": "opposed", "J_meV": -11.6}, {"pair": "Mn–Mn", "distance_Å": 7.8, "neighbours": 3, "spins": "opposed", "J_meV": -0.13}, {"pair": "Mn–Mn", "distance_Å": 7.8, "neighbours": 1, "spins": "parallel", "J_meV": -0.08}, {"pair": "Mn–Mn", "distance_Å": 9.11, "neighbours": 3, "spins": "33% opposed", "J_meV": 0.6}, {"pair": "Mn–Mn", "distance_Å": 9.11, "neighbours": 1, "spins": "parallel", "J_meV": 0.2}, {"pair": "Mn–Mn", "distance_Å": 9.86, "neighbours": 1, "spins": "parallel", "J_meV": -2.8}, {"pair": "Mn–Mn", "distance_Å": 9.86, "neighbours": 1, "spins": "opposed", "J_meV": -1.5}]}, "structure": {"cell": {"a": 12.085, "b": 3.288, "c": 9.954, "beta": 117.39}, "sites": [["Mn", "2a", 0, 0, 0], ["Ta", "4i", 0.3195, 0, 0.7088], ["S", "4i", 0.0086, 0, 0.2345], ["S", "4i", 0.2123, 0, 0.124], ["S", "4i", 0.3371, 0, 0.4584]], "relaxed_in": "r²SCAN+rVV10", "starting_structure": "a calculated one from the Alexandria database"}, "ground_state": {"method": "r²SCAN+rVV10", "program": "dft", "energy_above_hull_meV_per_atom": 48, "magnetic_order": "antiferromagnetic"}, "notes_on_the_results": {"notes": ["With all its spins parallel, the crystal lies 29 meV per spin above this order in r²SCAN+rVV10, which is far less than in the model. So its spins don't follow the model, and none of these values can be relied on.", "In this calculation it is an insulator, with a gap of 0.22 eV. That is judged on a k-mesh, between whose points so narrow a gap may close.", "All of one atom's couplings add up to: Mn +30.0 meV. In such a sum each counts as positive where it favours this order. The model fades them out between 7 and 14 Å, and each sum is of the faded ones, though the chief couplings are given whole. Pairs that the crystal's symmetry relates have different couplings in this order, which no Heisenberg model on a rigid lattice would give. The couplings are therefore averaged, and then add up to: Mn +24.6 meV. In the model, parallel spins lie 67 meV per spin above this order, with the structure held.", "Cooled in UppASD, the model ends in a spiral or canted state, 20 meV per spin below this order. That gain is 61.6% of the cooled state's energy. In that state the Mn–Mn pairs at 3.29 Å that are parallel in this order have a mean cosine of −1.00, and the Mn–Mn pairs at 6.58 Å that are opposed in this order have a mean cosine of +0.99. That is for the averaged couplings. With those that were calculated, a small turn lowers this order's energy markedly, so a canted state or another order may lie lower.", "In a classical Monte Carlo (UppASD) it is disordered even at a twenty-fifth of the 248 K of mean field, so no ordering temperature or magnons are given. Its couplings of over a twentieth of the strongest join the spins only into chains.", "The remaining notes are on the crystal's structure and ground state.", "Another structure of this formula, one from Alexandria in space group C2/m too but with its atoms arranged differently, lies 15 meV per atom below the crystal.", "A non-collinear magnetic order, of which none was calculated, is likely to be lower.", "The ground state's band edges weren't searched for again with spin–orbit coupling, so its gap with that may be too wide.", "Calculated moments can open a gap as narrow as this crystal's in one that is really a metal, as r²SCAN's do in TaSe₂, though a real gap may also be wider."]}, "run_times": {"this_property": ["r²SCAN single point (36 atoms, 24 k-points, spin-polarised, light settings): 15 s on 16 vCPUs (AMD EPYC).", "r²SCAN single point with exchange couplings (36 atoms, 48 k-points, spin-polarised): 18 min on 32 vCPUs (AMD EPYC).", "UppASD, classical Heisenberg Monte Carlo temperature scan with the model's ground state (4 spins and 140 couplings per cell, supercells of some thousands of spins): 12 s on 16 vCPUs (Intel Xeon).", "Together these used 9.7 vCPU-hours."]}}